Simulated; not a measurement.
{"formula": "VWMnCo9", "space_group": "R3m", "property": "magnetic ground state among collinear orders", "method": {"name": "r²SCAN", "program": "dft", "known_error": "On metals of V to Ni other than oxides and halides in our tests, it told rightly whether a magnet has a net moment or is an antiferromagnet in 82 of 96, made strong magnets' net moments 14% too large on average, and gave moments to 13 of 22 that have no magnetic order. Its competing phases and elements may have used any of our builds. Put on one zero, their energies agreed within 0.13 meV per atom in nine of ten, but about one magnetic run in fifty ended in another state."}, "notes": ["The moments are spins alone, and a site's is that within a sphere whose radius is about 0.4 of its atom's shortest bond.", "A label such as Co1 counts that element's sites, in the structure's order.", "The values with spin–orbit coupling rest on a further run, with no atom moved and the spins started along c. All the others leave it out.", "Moments that are too large can reverse the polarisation's sign, as they do in iron.", "r²SCAN puts the magnetic metals Cr, Fe and Co too low in energy beside many of their compounds, so one that has been made can seem unstable, most of all where that element is among its competing phases.", "In our tests r²SCAN made most magnetic metals' net moments too large, a few by over half. A weak moment can be several times too large, and even a large one may not be real."], "caution": "Some of these results are doubtful; see the notes after them.", "values": {"magnetic_order": "ferrimagnetic", "kind_of_order_is_decided_in_this_method": true, "net_moment_μB_per_formula_unit": 13.04, "magnetisation_T": 1.11, "site_moments_μB": {"V": -1.51, "W": -0.37, "Mn": 3.47, "Co1": 1.29, "Co2": 1.51, "Co3": 1.44}, "spin_polarisation_at_fermi_level_percent": -53, "with_spin_orbit": {"sizes_of_spin_moments_μB": {"V": 1.51, "W": 0.36, "Mn": 3.48, "Co": {"from": 1.29, "to": 1.51}}, "net_spin_moment_μB_per_formula_unit": 13.08}, "without_it_on_the_same_k_points": {"sizes_of_spin_moments_μB": {"V": 1.51, "W": 0.37, "Mn": 3.48, "Co": {"from": 1.29, "to": 1.51}}, "net_spin_moment_μB_per_formula_unit": 13.09}, "list_of_orders": [{"order": "the ground state's order (spins opposed in none of the Co1–Co2 pairs at 2.46 Å, all of the Co3–V pairs at 2.49 Å, none of the Co3–Mn pairs at 2.52 Å and none of the Co1–Mn pairs at 2.57 Å)", "energy_meV_per_magnetic_atom": 0}, {"order": "spins opposed in none of the Co1–Co2 pairs at 2.46 Å, all of the Co3–V pairs at 2.49 Å, none of the Co3–Mn pairs at 2.52 Å and all of the Co1–Mn pairs at 2.57 Å", "energy_meV_per_magnetic_atom": 18.0}, {"order": "spins opposed in none of the Co1–Co2 pairs at 2.46 Å, all of the Co3–V pairs at 2.49 Å, all of the Co3–Mn pairs at 2.52 Å and all of the Co1–Mn pairs at 2.57 Å", "energy_meV_per_magnetic_atom": 26}]}, "structure": {"cell": {"a": 5.036, "c": 18.652}, "sites": [["V", "3a", 0, 0, 0], ["W", "3a", 0, 0, 0.2149], ["Mn", "3a", 0, 0, 0.7759], ["Co", "9b", 0.1639, 0.8361, 0.5555], ["Co", "9b", 0.1664, 0.8336, 0.3289], ["Co", "9b", 0.1718, 0.8282, 0.1067]], "relaxed_in": "r²SCAN", "starting_structure": "a calculated one, made by putting other elements into a structure from the Materials Project or the Crystallography Open Database and relaxing it with the learned potential PET-OMat"}, "ground_state": {"method": "r²SCAN", "program": "dft", "energy_above_hull_meV_per_atom": 152}, "notes_on_the_results": {"notes": ["By their coarse meshes of k-points, the list's energies can be several meV off.", "The polarisation is averaged over about 0.1 eV, and is negative since it favours the minority spin.", "Spins are parallel out to 2.46 Å, and opposed in all of the Co3–V pairs at 2.49 Å and in none of the Co2–Co2 pairs at 2.52 Å.", "This is the lowest state found from 75 collinear starts. The list's distances and energies, per V or Mn or Co atom, are from rougher runs with fewer k-points, on the structure relaxed from parallel spins. Some spins of a parallel start turned over by themselves, so there is no relaxed parallel state to compare with. One of the rougher runs did end with its spins parallel on Mn, Co2 and Co3 with V and Co1 opposed (1.0 μB on V), at +43 on the list's scale. The list leaves out further states, from +41 up."]}}